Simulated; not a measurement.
{"formula": "MgWO4", "space_group": "P2/c", "property": "relaxed structure and ground state", "method": {"name": "PBEsol", "program": "dft", "in_general": "The crystal is relaxed with density functional theory in a plane-wave PAW code, using PBEsol, a GGA functional, with spin. DFT starts from a learned potential's guess (PET-MAD or PET-OMat) where that lies near the starting structure, and from the starting structure too where the guess goes far. A few collinear magnetic orders are tried wherever a moment survives, and the relaxation keeps the starting symmetry unless such an order lowers it. All this is at 0 K, for perfectly ordered crystals, without zero-point energy, spin–orbit coupling, a Hubbard U or long-range dispersion forces."}, "structure": {"cell": {"a": 4.692, "b": 5.684, "c": 4.921, "beta": 90.56}, "sites": [["Mg", "2e", 0, 0.1716, 0.25], ["W", "2f", 0.5, 0.6815, 0.25], ["O", "4g", 0.2424, 0.1228, 0.6004], ["O", "4g", 0.2845, 0.3934, 0.0642]], "relaxed_in": "PBEsol", "starting_structure": "a measured one from the Crystallography Open Database", "before_relaxation": {"space_group": "P2/c", "cell": {"a": 4.695, "b": 5.683, "c": 4.937, "beta": 90.93}, "sites": [["Mg", "2e", 0, 0.175, 0.25], ["W", "2f", 0.5, 0.6818, 0.25], ["O", "4g", 0.245, 0.123, 0.599], ["O", "4g", 0.28, 0.394, 0.065]]}}, "values": {"volume_Å3_per_atom": 10.94, "density_g_per_cm3": 6.89, "formation_energy_eV_per_atom": -2.494, "band_gap_eV": 3.37, "least_direct_gap_eV": 3.46, "magnetic_order": "none"}, "measured": ["Measured at an unlisted temperature: a = 4.695 Å, b = 5.683 Å, c = 4.937 Å and β = 90.93° (Zeitschrift für Kristallographie 207, 193, 1993; COD 9013903). The relaxed volume is 0.4% smaller. In the measured cell, the relaxed fractional coordinates put every atom within 0.03 Å of its measured place."], "notes_on_the_results": {"notes": ["Relaxed MgWO₄: space group P2/c, 12 atoms in the primitive cell, 10.94 Å³ per atom, 6.89 g/cm³", "Neighbours: Mg has 6 O (2 at 2.06, 2 at 2.07 and 2 at 2.16 Å) [MgO₆ octahedron, angles 78 to 104°]. W has 6 O (2 at 1.80, 2 at 1.90 and 2 at 2.13 Å) [WO₆ octahedron, uneven bonds, angles 75 to 103°]. O1 has 1 W at 1.80 Å and 2 Mg at 2.07 and 2.16 Å. O2 has 2 W at 1.90 and 2.13 Å and 1 Mg at 2.06 Å. The shortest Mg–Mg distance is 3.14 Å, W–W 3.21 Å and Mg–W 3.48 Å.", "Formation energy: −2.494 eV per atom, from hcp Mg (space group P6_3/mmc), bcc W (space group Im-3m) and O₂ molecules.", "Magnetism: no moments survive from a start with parallel spins.", "Band gap (PBEsol): 3.37 eV, indirect, from the zone-boundary point k = (0.5, 0, 0) to the zone-boundary point k = (0, 0.5, 0). The least direct gap is 3.46 eV, at the zone-boundary point k = (0, 0.5, 0). Here k is in the reciprocal axes of the conventional cell."]}, "run_times": {"this_calculation": ["PBEsol single point, 2 runs (12 atoms): 7 s (300 k-points) and 8 s (72 k-points, spin-polarised) on 4 vCPUs (Intel Xeon).", "PBEsol relaxation (12 atoms, 72 k-points, 6 steps): 15 s on 4 vCPUs (Intel Xeon).", "PBEsol single point with band energies, 3 runs (12 atoms, 72 k-points): from 3 s (bands at 10 k-points) to 9 s (bands at 139 k-points) on 4 vCPUs (Intel Xeon), summing to 16 s.", "Together these used 3.1 vCPU-minutes."]}}